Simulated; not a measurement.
{"material": "amorphous La₆₆Hf₂₉Al₅ oxide", "family": "amorphous high-κ oxides", "design": {"base": "La", "second": "Hf", "second_percent": 29, "third": "Al", "third_percent": 5, "fourth": null, "fourth_percent": 0, "nitrogen": 0}, "nominal_atomic_percent": {"Al": 1.89, "Hf": 10.96, "La": 24.95, "O": 62.19}, "method": "The learned potential PET-MAD-S 1.6 cooled 6 melts of about 100 atoms (starting temperature 4200 to 4500 K) at 92 to 99 K/ps, with its pressure corrected to DFT's, to 45% of their starting temperature, and then to 300 K in a few ps. r²SCAN+rVV10 then relaxed each glass's atoms and volume at 0 K. Springs kept the hot anions from pairing. So fast a quench leaves more disorder than a real glass has, and the composition may really crystallise or unmix. VASP then calculated the cells in r²SCAN+rVV10 at one k-point, without spin. A cell counts as relaxed if no force is over 0.15 eV/Å. A learned potential proposes how the ions follow a strain or a field, and directions in which it slides are pinned. That can leave one cell's modulus a fifth too high. The moduli are Voigt's averages, an upper bound. Neighbours are counted within 1.32 times the cation's usual distance to its three nearest anions, and their means are over the cations. The mean bond length averages each kind of bond's median. The formation energy is from the elements' crystals and molecules, whose runs had their own cutoff and k-meshes, with no correction. The electrons' responses are plain r²SCAN's. The spectrum is of independent electrons on a finer mesh, with the empty bands raised by HSE06's shift. Tauc's line is fitted where α is 30,000 to 200,000 per cm, and no gap is given where it ends well below the cells' lowest transitions. The index is at 633 nm, from ε∞ in a finite field, with that spectrum's dispersion.", "check_against_measurements": {"summary": "Against measurements on dense films and bulk glasses of oxides and oxynitrides, this method's mean error, and its root-mean-square error in a change, were: density 1% low and 5% (45 cases); Young's modulus 18% low and 21% (29 cases); index 1% high and 3% (34 cases); dielectric constant κ 3% low and 37% (76 cases); Tauc gap 13% low and 23% (31 cases, and 1 with no value). Over amorphous materials of all sorts, they were 1% high and 2% for 50 bond lengths, and 1% high and 13% for 53 coordination numbers. No formation energy or thermal conductivity was compared.", "properties": {"density": {"bar": "met", "least_change_taken_as_resolved": "12%"}, "Young's modulus": {"bar": "missed, with an error in a change of 21% (23% among films), against a bar of 11% and 64% for predicting no change", "least_change_taken_as_resolved": "26%"}, "refractive index": {"bar": "missed, with an error in a change of 4.1% among films, against a bar of 3.5% and 19% for predicting no change", "least_change_taken_as_resolved": "7%"}, "dielectric constant κ": {"bar": "missed, with an error in a change of 37% (45% among films), against a bar of 15% and 90% for predicting no change", "least_change_taken_as_resolved": "57%"}, "Tauc gap": {"bar": "missed, with an error in a change of 23%, against a bar of 9% and 39% for predicting no change", "least_change_taken_as_resolved": "26%"}, "mean bond length": {"bar": "missed, with an error in a change of 2.7% among films, against a bar of 2% and 22% for predicting no change", "least_change_taken_as_resolved": "4%"}, "mean coordination number": {"bar": "missed, with an error in a change of 13% (15% among films), against a bar of 10% and 69% for predicting no change", "least_change_taken_as_resolved": "17%"}}}, "known_limit": "In the comparison with measurements, five of nine films with much La or Zr had a calculated κ of 1.6 to 1.8 times the measured one, though two of LaLuO₃ had a third too little. So a rise in κ that comes from adding either may not be real.", "density_g_per_cm3": {"mean": 6.898, "standard_error": 0.104, "cells": 6}, "youngs_modulus_gpa": {"mean": 86.814, "standard_error": 6.286, "cells": 6}, "refractive_index": {"mean": 2.047, "standard_error": 0.023, "cells": 4}, "static_dielectric_constant": {"mean": 23.531, "standard_error": 1.911, "cells": 4}, "tauc_gap_ev": {"mean": 5.219, "standard_error": 0.025, "cells": 4}, "mean_coordination": {"mean": 6.346, "standard_error": 0.106, "cells": 6}, "mean_bond_length_angstrom": {"mean": 2.351, "standard_error": 0.007, "cells": 6}, "formation_energy_ev_per_atom": {"mean": -3.704, "standard_error": 0.011, "cells": 6}, "reuss_lower_bound_on_youngs_modulus_gpa": 76.056, "neighbours": {"Al": {"O": {"number": 4.167, "median_distance_angstrom": 1.761}}, "Hf": {"O": {"number": 5.682, "median_distance_angstrom": 2.075}}, "La": {"O": {"number": 6.813, "median_distance_angstrom": 2.481}}, "O": {"Al": {"number": 0.133, "median_distance_angstrom": 1.761}, "Hf": {"number": 1.0, "median_distance_angstrom": 2.075}, "La": {"number": 2.725, "median_distance_angstrom": 2.481}}}, "spectrum": {"note": "Near and below the gap it includes the defect states that so fast a quench leaves.", "photon_energy_ev": [4.2, 4.7, 5.2, 5.7, 6.2, 6.7, 7.2, 7.7, 8.2], "epsilon_2": [0.0, 0.0, 0.033, 0.336, 1.183, 2.835, 4.424, 4.691, 4.706]}, "notes_on_the_results": {"remarks": ["HSE06's highest filled and lowest empty levels at Γ, which may be a defect's, lie 4.85, 5.10, 5.21, 5.04 eV apart in the cells. It puts the six levels on each side of the gap 1.10 eV further apart, on average, than r²SCAN does.", "Tauc's line is fitted to the cells' mean r²SCAN spectrum of independent electrons, raised by that much, where α is 30,000 to 200,000 cm⁻¹. α first reaches 10,000 cm⁻¹ at 5.35 eV and 100,000 cm⁻¹ at 6.05 eV.", "The cells' own indices are 1.980, 2.053, 2.082, 2.071, and those cells' mean density is 6.906 g/cm³."]}, "run_times": ["melt and quench on the learned potential PET-MAD-S 1.6 (with VASP's single points, to correct its pressure), 6 runs (98 to 103 atoms): 11,442 to 23,332 s each on 4 vCPUs (AMD EPYC).", "r²SCAN+rVV10 relaxation in VASP, 6 runs (98 to 103 atoms): 944 to 6,730 s each on 16 vCPUs (AMD EPYC, Intel Xeon).", "r²SCAN response to a field in VASP, 4 runs (98 to 103 atoms): 3,233 to 5,608 s each on 16 vCPUs (AMD EPYC).", "r²SCAN+rVV10 force constants in VASP, 4 runs (98 to 103 atoms): 1,267 to 2,092 s each on 16 vCPUs (AMD EPYC).", "r²SCAN+rVV10 elastic constants in VASP, 6 runs (98 to 103 atoms): 1,986 to 5,369 s each on 16 vCPUs (AMD EPYC, Intel Xeon).", "HSE06 levels in VASP, 4 runs (98 to 103 atoms): 440 to 731 s each on 16 vCPUs (AMD EPYC, Intel Xeon).", "r²SCAN optical spectrum in VASP, 4 runs (98 to 103 atoms): 1,007 to 1,163 s each on 16 vCPUs (AMD EPYC, Intel Xeon)."]}